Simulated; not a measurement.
{"formula": "Ca2NiRuO6", "space_group": "C2/m", "property": "magnetic ground state among collinear orders", "method": {"name": "r²SCAN", "program": "dft", "known_error": "On insulators without a U in our tests, it told rightly whether a magnet has a net moment or is an antiferromagnet in 124 of 135, missed measured ordered moments by 0.4 μB on average, and gave an order to 9 of 22 that really have none. Its competing phases and elements may have used any of our builds. Put on one zero, their energies agreed within 0.13 meV per atom in nine of ten, but about one magnetic run in fifty ended in another state."}, "notes": ["The moments are spins alone, and a site's is that within a sphere whose radius is about 0.4 of its atom's shortest bond. That holds only a third to three quarters of a 4d or 5d ion's spin.", "A label such as O1 counts that element's sites, in the structure's order."], "caution": "Some of these results are doubtful; see the notes after them.", "structure": {"cell": {"a": 9.472, "b": 5.296, "c": 5.359, "beta": 125.02}, "sites": [["Ca", "4i", 0.2518, 0, 0.7355], ["Ni", "2a", 0, 0, 0], ["Ru", "2d", 0, 0.5, 0.5], ["O", "4i", 0.2602, 0, 0.1678], ["O", "8j", 0.0529, 0.2469, 0.3004]], "relaxed_in": "r²SCAN", "starting_structure": "a calculated one from the Alexandria database"}, "values": {"magnetic_order": "antiferromagnetic", "kind_of_order_is_decided_in_this_method": true, "net_moment_μB_per_formula_unit": 0.0, "site_moments_μB": {"Ni": [1.04, -1.04], "Ru": [1.38, -1.38], "O1": [0.11, -0.11], "O2": [0.07, -0.07]}, "list_of_orders": [{"order": "the ground state's order (spins opposed in none of the Ni–Ru pairs at 3.76 Å, all at 3.90 Å and none of the Ni–Ni pairs at 5.30 Å)", "energy_meV_per_magnetic_atom": -16.8}, {"order": "parallel spins", "energy_meV_per_magnetic_atom": 0}, {"order": "spins opposed in half of the Ni–Ru pairs at 3.76 Å, half at 3.90 Å and none of the Ni–Ni pairs at 5.30 Å", "energy_meV_per_magnetic_atom": 2.3}, {"order": "Ni opposed to Ru (spins opposed in all of the Ni–Ru pairs at 3.76 Å, all at 3.90 Å and none of the Ni–Ni pairs at 5.30 Å) (0.8 μB on Ni)", "energy_meV_per_magnetic_atom": 32}]}, "ground_state": {"method": "r²SCAN", "program": "dft", "energy_above_hull_meV_per_atom": 31}, "notes_on_the_results": {"notes": ["By their coarse meshes of k-points, the list's energies can be several meV off.", "In r²SCAN+U the crystal comes out ferromagnetic instead.", "Spins are parallel out to 3.77 Å, and opposed in all of the Ni–Ru pairs at 3.88 Å and in none of the Ni–Ni pairs at 5.30 Å. The spins form alternating (100) layers, 3.9 Å apart. The pairs that O bridges at over 140° are Ni–O–Ru at 3.77 Å (155°), all parallel; and Ni–O–Ru at 3.88 Å (151°), all opposed.", "This is the lowest state found from ten collinear starts. The list's distances and energies, per Ni or Ru atom, are from rougher runs with fewer k-points, on the structure relaxed from parallel spins. With the two compared states relaxed and with the full k-points, this state lies 19.3 meV per Ni or Ru atom below parallel spins. The list leaves out further states, from +2.4 up.", "Without a U, the gap in r²SCAN of a compound with moments on an open d shell can be several times too narrow.", "The ground state leaves out spin–orbit coupling, which is strong on Ru, and can change or remove the moments, and with them the order and any gap."]}}